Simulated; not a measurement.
{"formula": "TiRh3Ga2", "space_group": "P4/mmm", "property": "relaxed structure and formation energy", "method": {"name": "r²SCAN", "program": "dft", "known_error": "On alloys and other crystals with few anions or none in our tests, it missed measured formation enthalpies by 0.05 eV per atom and volumes by 1.5% on average. Its competing phases and elements may have used any of our builds. Put on one zero, their energies agreed within 0.13 meV per atom in nine of ten, but about one magnetic run in fifty ended in another state."}, "notes": ["DFT took every step of the relaxation. No distortion of lower symmetry was looked for, except any that an order of spins or orbitals brings, so the crystal may be unstable against one.", "The hull is built from a list of measured and predicted phases of these elements, in the same method. Most of those were relaxed by a learned potential and then loosely by DFT, which in a few left the potential's cell as it was.", "In our tests the cohesive energies of 22 transition metals missed by 0.4 eV per atom on average, and a compound carries its elements' errors in proportion.", "The states at the Fermi level are averaged over about 0.1 eV.", "A label such as Rh1 counts that element's sites, in the structure's order.", "The formation energy is relative to ω-Ti (lower in r²SCAN than its usual form), fcc Rh and α-Ga.", "Our list of phases has no other structure of this formula, so none was compared."], "caution": "Some of these results are doubtful; see the notes after them.", "structure": {"cell": {"a": 2.926, "c": 9.768}, "sites": [["Ti", "1a", 0, 0, 0], ["Rh", "1d", 0.5, 0.5, 0.5], ["Rh", "2h", 0.5, 0.5, 0.1779], ["Ga", "2g", 0, 0, 0.338]], "relaxed_in": "r²SCAN", "before_relaxation": {"source": "a calculated one from the Alexandria database", "space_group": "P4/mmm", "cell": {"a": 2.966, "c": 9.76}, "sites": [["Ti", "1a", 0, 0, 0], ["Rh", "1d", 0.5, 0.5, 0.5], ["Rh", "2h", 0.5, 0.5, 0.174], ["Ga", "2g", 0, 0, 0.3364]]}}, "values": {"formation_energy_eV_per_atom": -0.785, "energy_above_hull_meV_per_atom": 92, "cohesive_energy_eV_per_atom": 5.23, "band_gap_eV": 0.0, "states_at_fermi_level_per_eV_per_atom": 0.45, "unenhanced_sommerfeld_coefficient_mJ_per_K2_per_mol_of_atoms": 1.07, "density_g_per_cm3": 9.85, "volume_Å3_per_atom": 13.94, "magnetic_order": "none", "dimensions_of_bonding": 3, "is_polar": false, "nearest_neighbours_Å": {"Rh–Ga": 2.59, "Ti–Rh": 2.7}, "neighbours": {"Ti": "8 Rh at 2.70 Å and 4 Ti at 2.93 Å", "Rh1": "8 Ga at 2.60 Å and 4 Rh at 2.93 Å", "Rh2": "4 Ga at 2.59 Å, 4 Ti at 2.70 Å and 4 Rh at 2.93 Å", "Ga": "8 Rh (4 at 2.59 and 4 at 2.60 Å) and 4 Ga at 2.93 Å"}, "shortest_distances_of_other_pairs_Å": {"Ti–Ga": 3.3}, "lowest_mixture_of_other_formulas": [{"formula": "Rh2TiGa", "space_group": "I4/mmm", "share_of_atoms": 0.667, "formation_energy_eV_per_atom": -0.951, "structure_is_from": "OQMD"}, {"formula": "RhGa", "space_group": "Pm-3m", "share_of_atoms": 0.333, "formation_energy_eV_per_atom": -0.727, "structure_is_from": "the Materials Project"}], "energy_above_that_mixture_meV_per_atom": 92, "lower_form_from_a_second_start": {"space_group": "P4/mmm", "cell": {"a": 3.096, "c": 8.754}, "sites": [["Ti", "1a", 0, 0, 0], ["Rh", "1d", 0.5, 0.5, 0.5], ["Rh", "2h", 0.5, 0.5, 0.1668], ["Ga", "2g", 0, 0, 0.3364]]}}, "notes_on_the_results": {"notes": ["Started from a learned potential's guess instead, DFT relaxes the crystal into another form, with space group P4/mmm and 13.98 Å³ per atom, which is 10 meV per atom lower, and which the energy above the hull doesn't count. That form is antiferromagnetic, with moments of up to 0.16 μB within atomic spheres.", "Neighbours in that form: Ti has 8 Rh at 2.63 Å, 2 Ga at 2.94 Å and 4 Ti at 3.10 Å. Rh1 has 8 Ga at 2.62 Å and 6 Rh (2 at 2.92 and 4 at 3.10 Å). Rh2 has 4 Ti at 2.63 Å, 4 Ga at 2.64 Å and 6 Rh (2 at 2.92 and 4 at 3.10 Å). Ga has 8 Rh (4 at 2.62 and 4 at 2.64 Å), 5 Ga (1 at 2.87 and 4 at 3.10 Å) and 1 Ti at 2.94 Å.", "The other values and the later notes are of the crystal, and not of that form.", "No lower state came from starting with parallel or opposed spins."]}, "run_times": {"relaxation_and_ground_state": ["The learned potential PET-MAD, first guess at the structure, which DFT may not use (6 atoms): 12 s on 4 vCPUs (Intel Xeon).", "r²SCAN single point, 24 runs: from 4 s (6 atoms, 392 k-points, light settings) to 1.7 min (12 atoms, 192 k-points, spin-polarised, light settings) on 4 vCPUs, summing to 8.4 min.", "r²SCAN single point (12 atoms, 484 k-points, spin-polarised): 8 s on 16 vCPUs (AMD EPYC).", "r²SCAN relaxation, 3 runs (6 atoms): from 9 s (432 k-points, 6 steps) to 18 s (486 k-points, 4 steps) on 4 vCPUs, summing to 38 s.", "r²SCAN relaxation (6 atoms, 1,014 k-points, 4 steps): 4 s on 16 vCPUs (AMD EPYC).", "r²SCAN single point with band energies (6 atoms, 512 k-points, bands at 247 k-points): 11 s on 4 vCPUs (AMD EPYC).", "Together these used 41 vCPU-minutes."]}}